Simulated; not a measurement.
{"series": "Ions by the loss of CO from IrI(CO)ₙ, in the gas", "what_changes": "the number of CO ligands, n", "about": "These values are gathered from the members' own records, and the series may have further members that aren't given here. A pair of members is compared in the methods that have both. The methods disagree on it if two put it in opposite orders, each by more than any stated margin, and it's otherwise too close to tell if one is within that margin. Signs are counted likewise. A percentage is null where the mean size is within the margin. Agreement between methods doesn't show that they're right.", "quantities": [{"quantity": "the threshold at 0 K of dissociative ionisation, in eV", "methods_and_checks": ["A threshold is the least energy that an electron has to bring for the parts at rest, with no barrier or resonance calculated, and a negative one means that the step gives out energy. Single points in PySCF, in a triple-zeta basis with diffuse functions (quadruple zeta for CCSD(T)), on ωB97X-D3(BJ) structures, with a shared spin–orbit shift and, unless the value is vertical, zero-point energy. A member may never have been made. Each ion has the lowest form that any start reached. Other isomers weren't searched for, and may lie lower. The check that follows covers only the members that are marked as within it. On 16 measured thresholds of dissociative ionisation (of halomethanes, three hydrides and three carbonyls), ωB97M-V is off by a mean of 0.25 eV (2.1%), which passes the limit of 3% that was set beforehand, as do its trends."], "members": [{"member": "e⁻ + IrI(CO) → IrI⁺ + CO + 2 e⁻", "note": "The methods disagree on the spin of IrI(CO): the singlet is lower in B2GP-PLYP-D3(BJ), by up to 0.19 eV. The relaxed IrI(CO) is taken as the triplet in every method.", "ωB97M-V": 10.89, "PBE0-D3(BJ)": 11.17, "r²SCAN-D4": 11.29, "B2GP-PLYP-D3(BJ)": 11.04, "CCSD(T)": 10.81}, {"member": "e⁻ + IrI(CO)2 → IrI(CO)⁺ + CO + 2 e⁻", "ωB97M-V": 10.96, "PBE0-D3(BJ)": 11.3, "r²SCAN-D4": 11.43, "B2GP-PLYP-D3(BJ)": 11.36, "CCSD(T)": 11.1}, {"member": "e⁻ + IrI(CO)3 → IrI(CO)2⁺ + CO + 2 e⁻", "ωB97M-V": 10.48, "PBE0-D3(BJ)": 10.63, "r²SCAN-D4": 10.62, "B2GP-PLYP-D3(BJ)": 10.74, "CCSD(T)": 10.52}], "agreement": {"margin": 0.05, "all methods": {"on_each_member's_sign": {"agree": 3, "disagree": 0}, "on_each_pair's_order": {"agree": 3, "disagree": 0}}, "PBE0-D3(BJ) against ωB97M-V": {"on_each_member's_sign": {"agree": 3, "disagree": 0}, "on_each_pair's_order": {"agree": 3, "disagree": 0}, "mean_difference": 0.257, "mean_absolute_difference_as_percent_of_the_mean_size": 2.4, "mean_absolute_difference_in_changes_between_members_as_percent_of_their_mean_size": 39.6}, "r²SCAN-D4 against ωB97M-V": {"on_each_member's_sign": {"agree": 3, "disagree": 0}, "on_each_pair's_order": {"agree": 3, "disagree": 0}, "mean_difference": 0.337, "mean_absolute_difference_as_percent_of_the_mean_size": 3.1, "mean_absolute_difference_in_changes_between_members_as_percent_of_their_mean_size": 68.7}, "B2GP-PLYP-D3(BJ) against ωB97M-V": {"on_each_member's_sign": {"agree": 3, "disagree": 0}, "on_each_pair's_order": {"agree": 3, "disagree": 0}, "mean_difference": 0.27, "mean_absolute_difference_as_percent_of_the_mean_size": 2.5, "mean_absolute_difference_in_changes_between_members_as_percent_of_their_mean_size": 52.1}, "CCSD(T) against ωB97M-V": {"on_each_member's_sign": {"agree": 3, "disagree": 0}, "on_each_pair's_order": {"agree": 3, "disagree": 0}, "mean_difference": 0.0333, "mean_absolute_difference_as_percent_of_the_mean_size": 0.8, "mean_absolute_difference_in_changes_between_members_as_percent_of_their_mean_size": 45.8}}}, {"quantity": "the threshold at 0 K of dissociative attachment, with the electron on what remains, in eV", "methods_and_checks": ["A threshold is the least energy that an electron has to bring for the parts at rest, with no barrier or resonance calculated, and a negative one means that the step gives out energy. Single points in PySCF, in a triple-zeta basis with diffuse functions (quadruple zeta for CCSD(T)), on ωB97X-D3(BJ) structures, with a shared spin–orbit shift and, unless the value is vertical, zero-point energy. A member may never have been made. Each ion has the lowest form that any start reached. Other isomers weren't searched for, and may lie lower. Thresholds of attachment aren't checked against measurements."], "members": [{"member": "e⁻ + IrI(CO) → IrI⁻ + CO", "note": "The methods disagree on the spin of IrI(CO): the singlet is lower in B2GP-PLYP-D3(BJ), by up to 0.19 eV. The relaxed IrI(CO) is taken as the triplet in every method. The doublet of IrI⁻ lies too close to its quartet to be sure of its spin.", "ωB97M-V": 0.38, "PBE0-D3(BJ)": 0.73, "r²SCAN-D4": 0.79, "B2GP-PLYP-D3(BJ)": 0.6, "CCSD(T)": 0.3}, {"member": "e⁻ + IrI(CO)2 → IrI(CO)⁻ + CO", "ωB97M-V": -1.03, "PBE0-D3(BJ)": -0.57, "r²SCAN-D4": -0.42, "B2GP-PLYP-D3(BJ)": -0.71, "CCSD(T)": -0.89}, {"member": "e⁻ + IrI(CO)3 → IrI(CO)2⁻ + CO", "ωB97M-V": -0.63, "PBE0-D3(BJ)": -0.54, "r²SCAN-D4": -0.62, "B2GP-PLYP-D3(BJ)": -0.65, "CCSD(T)": -0.73}], "agreement": {"margin": 0.05, "all methods": {"on_each_member's_sign": {"agree": 3, "disagree": 0}, "on_each_pair's_order": {"agree": 2, "disagree": 1}}, "PBE0-D3(BJ) against ωB97M-V": {"on_each_member's_sign": {"agree": 3, "disagree": 0}, "on_each_pair's_order": {"agree": 2, "disagree": 0, "too_close_to_tell": 1}, "mean_difference": 0.3, "mean_absolute_difference_as_percent_of_the_mean_size": 44.1, "mean_absolute_difference_in_changes_between_members_as_percent_of_their_mean_size": 26.2}, "r²SCAN-D4 against ωB97M-V": {"on_each_member's_sign": {"agree": 3, "disagree": 0}, "on_each_pair's_order": {"agree": 2, "disagree": 1}, "mean_difference": 0.343, "mean_absolute_difference_as_percent_of_the_mean_size": 50.5, "mean_absolute_difference_in_changes_between_members_as_percent_of_their_mean_size": 42.6}, "B2GP-PLYP-D3(BJ) against ωB97M-V": {"on_each_member's_sign": {"agree": 3, "disagree": 0}, "on_each_pair's_order": {"agree": 3, "disagree": 0}, "mean_difference": 0.173, "mean_absolute_difference_as_percent_of_the_mean_size": 27.5, "mean_absolute_difference_in_changes_between_members_as_percent_of_their_mean_size": 24.1}, "CCSD(T) against ωB97M-V": {"on_each_member's_sign": {"agree": 3, "disagree": 0}, "on_each_pair's_order": {"agree": 3, "disagree": 0}, "mean_difference": -0.0133, "mean_absolute_difference_as_percent_of_the_mean_size": 15.7, "mean_absolute_difference_in_changes_between_members_as_percent_of_their_mean_size": 17.0}}}]}